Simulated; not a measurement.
{"formula": "V2O3", "space_group": "P1", "property": "orbital make-up of the electronic states", "method": {"name": "r²SCAN+U (U = 1 eV on V), with Löwdin's projections of the states", "program": "our DFT code", "known_error": "In our tests on eleven compounds of Cr to Ni, VASP's U, which acts on other orbitals than our DFT code's, gave the d states 1 to 9 points more of the valence edge, in one made the lowest empty state another band's, and moved the d states' centre up by up to 0.4 eV and the anion's p down by up to 0.6 in the five where those were compared, while another choice of orbitals often changes a share by 10 to 60% of itself."}, "notes": ["Our DFT code projects the states on free atoms' orbitals, made orthogonal by Löwdin's method, and our own script averages over energy, so counts and shares are approximate.", "A shell's centre is the mean energy of the middle 80% of its filled states, over all its element's atoms, and its marks are the means around their 10% and 90% points. Its count includes its share of the bonds, so a formally empty shell has one too.", "What a shell has below the lowest energy that is counted, as in the 2s bands of N, O and F, is left out, so its count can be short.", "Energies are from the valence-band top, and states are counted down to −12 eV. A shell may have gaps between its marks, so its centre is a mean and needn't be a level. Weight in a distant band can pull a mark far out, and the centre too.", "The U lowers the filled states of the shell that it acts on and raises the empty ones, so these figures depend on its size.", "The shares of the highest filled and the lowest empty state are means over any states that are degenerate with them. Those within 0.3 eV can differ, since a flatter band nearby can outweigh that state.", "The rest of the states lies in shells that aren't named, such as most elements' outer s, or in no orbital, as between the atoms. Most metals' empty p shells aren't projected on, so their neighbours' counts and shares take in part of that weight.", "The remaining notes are on the crystal's structure and ground state.", "In our tests on oxides, the gap in r²SCAN with a U missed measured ones by 0.5 eV on average, and was about as often too wide as too narrow.", "r²SCAN+U can choose the wrong magnetic order, or give one to a crystal that really has none."], "caution": "The crystal's structure or ground state is in some doubt; see the notes after the results.", "structure": {"cell": {"a": 3.033, "b": 6.519, "c": 7.662, "alpha": 79.9, "beta": 89.86, "gamma": 76.57}, "sites": [["V", "1a", 0, 0, 0], ["V", "1a", 0.056, 0.8999, 0.6571], ["V", "1a", 0.3322, 0.3486, 0.6134], ["V", "1a", 0.377, 0.2486, 0.2712], ["V", "1a", 0.6352, 0.6873, 0.3154], ["V", "1a", 0.6982, 0.5614, 0.9532], ["O", "1a", 0.1529, 0.7013, 0.4759], ["O", "1a", 0.1603, 0.6262, 0.1341], ["O", "1a", 0.2273, 0.55, 0.7924], ["O", "1a", 0.4767, 0.0561, 0.5143], ["O", "1a", 0.5083, 0.9728, 0.1756], ["O", "1a", 0.568, 0.8711, 0.8594], ["O", "1a", 0.8156, 0.378, 0.4119], ["O", "1a", 0.8587, 0.2773, 0.0956], ["O", "1a", 0.9097, 0.1935, 0.7572]], "relaxed_in": "r²SCAN+U (U = 1 eV on V)", "starting_structure": "a calculated one from the Materials Project"}, "values": {"filled_shells": {"V 3d": {"electrons_per_atom": 3.1, "centre_eV": -2.54, "lower_mark_eV": -6.3, "upper_mark_eV": -0.2}, "O 2p": {"electrons_per_atom": 5.0, "centre_eV": -4.66, "lower_mark_eV": -6.7, "upper_mark_eV": -2.5}}, "shares_within_0.3_eV_of_the_valence_band_top_percent": {"V 3d": 79, "O 2p": 19, "the rest": 2}, "shares_within_0.3_eV_of_the_conduction_band_bottom_percent": {"V 3d": 89, "O 2p": 8, "the rest": 3}, "shares_of_the_highest_filled_state_percent": {"V 3d": 79, "O 2p": 19, "the rest": 2}, "shares_of_the_lowest_empty_state_percent": {"V 3d": 93, "O 2p": 5, "the rest": 2}}, "ground_state": {"method": "r²SCAN+U", "program": "our DFT code", "energy_above_hull_meV_per_atom": 65, "magnetic_order": "antiferromagnetic"}, "notes_on_the_results": {"notes": ["The remaining notes are on the crystal's structure and ground state.", "The crystal's structure is within 0.1 Å of space group C2.", "The crystal lies 65 meV per atom above another structure of this formula, a measured one (COD 1532125) in space group C2/c.", "The electrons with a U may settle in several states, and this is the lowest that a search found in this cell."]}, "run_times": {"this_property": ["Our DFT code, r²SCAN+U single point with density of states (30 atoms, 80 k-points, 720-point k-mesh for the density of states, spin-polarised): 12 min on 16 vCPUs (Intel Xeon)."]}}